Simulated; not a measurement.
{"formula": "CaCuSi4O10", "space_group": "P4/ncc", "property": "effective masses", "method": {"name": "r²SCAN without spin–orbit coupling or phonons, as the bare bands' conductivity masses, averaged over each edge's carriers at 300 K", "program": "The DFT code and BoltzTraP2 26.3.1", "known_error": "We have no test on magnets or on bands as narrow as its electrons' and holes', whose masses depend strongly on the functional, and whose real carriers often hop as small polarons."}, "notes": ["A carrier's mass is the harmonic mean over directions.", "The distance to the next band is the least at one k-point, among the states within 0.1 eV of the edge.", "A density-of-states mass is that of one band with both spins which would hold as many carriers.", "The moments are held in their order, which a real crystal may have lost at 300 K. Another order, even of nearly the same energy, can halve or double a heavy mass.", "Values are capped at 50 mₑ. A heavier mass is only rough, and the interpolation's noise can make it far too light.", "The remaining notes are on the crystal's structure and ground state.", "r²SCAN can choose the wrong magnetic order, or give one to a crystal that really has none."], "caution": "Some of these results are doubtful; see the notes after them.", "values": {"electron_mass_mₑ": "over 50", "electron_masses_by_direction_mₑ": {"in the ab plane": 39, "along c": "over 50"}, "electron_density_of_states_mass_mₑ": 19, "effective_density_of_conduction_states_at_300_K_per_cm3": 2e+21, "conduction_bottom_at": "M", "distance_to_the_next_conduction_band_of_its_spin_eV": 0.0, "distance_to_the_conduction_bottom_of_the_other_spin_eV": 2.08, "hole_mass_mₑ": 19, "hole_masses_by_direction_mₑ": {"in the ab plane": 13, "along c": "over 50"}, "hole_density_of_states_mass_mₑ": 9.2, "effective_density_of_valence_states_at_300_K_per_cm3": 7e+20, "valence_top_at": "Γ", "distance_to_the_next_valence_band_of_its_spin_eV": 0.0, "distance_to_the_valence_top_of_the_other_spin_eV": 0.67}, "structure": {"origin_choice": 2, "cell": {"a": 7.306, "c": 15.155}, "sites": [["Ca", "4b", 0.75, 0.25, 0], ["Cu", "4c", 0.25, 0.25, 0.082], ["Si", "16g", 0.0022, 0.0731, 0.3531], ["O", "8f", 0.5391, 0.4609, 0.25], ["O", "16g", 0.003, 0.7072, 0.6258], ["O", "16g", 0.0068, 0.1486, 0.0816]], "relaxed_in": "r²SCAN", "starting_structure": "a measured one from the Crystallography Open Database"}, "ground_state": {"method": "r²SCAN", "program": "dft", "energy_above_hull_meV_per_atom": 12, "magnetic_order": "ferromagnetic", "kind_of_order_is_decided_in_this_method": false}, "notes_on_the_results": {"notes": ["Electrons, whose edge lies at M: 38.6 mₑ in the ab plane and over 680 along c, with a harmonic mean of 56. Their density-of-states mass, that of one band with both spins which would hold as many carriers as all their valleys do, is 18.6 mₑ. Four bands of one spin meet at the edge. The other spin's edge lies about 2.08 eV higher.", "Holes, whose edge lies at Γ: 12.9 mₑ in the ab plane and 350 along c, with a harmonic mean of 19.1. Their density-of-states mass, that of one band with both spins which would hold as many carriers as all their valleys do, is 9.20 mₑ. Two bands of one spin meet at the edge. The other spin's edge lies about 0.67 eV lower.", "The gap of these bands, 2.15 eV, is well under HSE06's, 4.69, but HSE06 can overstate the gaps of such compounds, so either may be the nearer.", "The remaining notes are on the crystal's structure and ground state.", "The magnetic order is undecided, since the lowest states are too close to rank with confidence.", "Without a U, the gap in r²SCAN of a compound with moments on an open d shell can be several times too narrow."]}, "run_times": {"this_property": ["r²SCAN single point with band energies, 7 runs (64 atoms, 75 k-points, spin-polarised): from 36 s (bands at 1 k-point) to 4.6 min (bands at 160 k-points) on 16 vCPUs (AMD EPYC), summing to 21 min.", "BoltzTraP2, band interpolation and Boltzmann transport (64 atoms, 8 bands, 31 irreducible k-points): 3 s on 4 vCPUs (AMD EPYC).", "Together these used 5.6 vCPU-hours."]}}